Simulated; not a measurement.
{"material": "amorphous SiO₂/largely crystalline HfO₂ with an oxide layer of Nd, at 3.6×10¹⁴ cations/cm²", "family": "thinner and thicker dipole layers between amorphous silica and largely crystalline hafnia", "design": {"dopant": "Nd", "codopant": null, "share": 50, "cations": 4}, "added_cations_1e14_per_cm2": {"Nd": 3.63}, "method": "Learned potentials made this structure. NEP89 quenched the two films, and PET-MAD relaxed them, and then, with every mass set to 25 u, melted the middle of the stack at 5000 K, held it at 3200 K for 4.5 ps, cooled it to 1400 K in 9 ps and then to 100 K, and relaxed it. r²SCAN in our DFT code at 500 eV (PAW, Γ point, dipole correction) then relaxed it for up to 12 steps, towards 0.12 eV/Å. Atoms tagged 0 stayed where the potentials put them, and those tagged 2 moved as one body. The undoped stacks' and crystalline oxides' values were calculated beforehand in our DFT code, with the same PAW files. A threshold shift is the vacuum step of a blank, which is the same stack with a layer of HfO₂, less this stack's. The learned potential is poor for open 4f shells, so it melted La in place of Nd, and only the DFT relaxation tells the two apart. There Nd is trivalent, with its 4f electrons held in the core, so their levels are left out of the gap. The blank's layer has as many cations as this one. What HSE06 adds to the blank is taken from a blank with eight. No cell was tested for whether bonds still join the silica to the hafnia.", "check_against_measurements": "At this dose the method failed its check. With La, Al and Y, mean shifts from the blank were 0.165 V off, where predicting no shift gives 0.166, though the three came out in the measured order. From the stack with no layer, which wasn't the check's zero, they were 0.05 V off. The measured values were interpolated or scaled from other doses, and the other elements and quantities are unchecked at this one. No measured shift was compared for Nd.", "limits": "There is no silicon channel, gate metal or fixed charge, and the layer was put at the interface by hand. The potentials have no explicit long-range electrostatics. PET-MAD's energies favour large dipoles more than r²SCAN's do, so it probably exaggerates differences between layers. The slab's free faces can set its gap. The melt's height is fixed by an assumed volume for each oxide, which the added thickness mostly repeats.", "note": "This is one small glass. Its step scatters from glass to glass by 0.6 to 1.2 V, depending on the layer, so only the mean of many is a prediction. A state's shares are as our DFT code divides it among the atoms, and another division would give other shares.", "caution": "Some of these results are doubtful; see the notes after them.", "zero_of_the_shifts": "The blank only adds HfO₂ to HfO₂, which should shift nothing, yet its vacuum step lies 0.21 ± 0.05 V from that of the stack with no layer, for an unknown cause. So the zero of these shifts is unsure by about that much, and those from the blank were mostly more negative than the measured ones.", "threshold_shift_of_all_cells_V": {"mean": -0.3, "standard_error": 0.073, "cells": 127, "mean_from_the_stack_with_no_layer": -0.086}, "r2SCAN": {"vacuum_step_hafnia_less_silica_eV": -1.886, "slab_gap_eV": 3.291, "highest_filled_state_shares": {"O": 0.94, "Si": 0.01, "Hf": 0.01, "Nd": 0.04}, "lowest_empty_state_shares": {"O": 0.4, "Si": 0.0, "Hf": 0.6, "Nd": 0.0}, "threshold_shift_V": 0.184, "largest_force_left_eV_per_angstrom": 0.055, "dopants": {"Nd": {"effective_coordination_number": 4.87, "oxygen_bond_angstrom": 2.385, "share_of_its_oxygens_on_Si": 0.74, "share_of_its_oxygens_on_Hf": 0.47}}, "Si_O_Si_bridges": 42, "oxygens_on_one_Si": 13, "O_O_bonds": 0}, "structure_from_the_learned_potentials": {"cell_angstrom": [10.5, 10.5, 28.0], "elements": "O Si Si O O Si Si O O Si O O Si O O O O O Si O O O O O O O O O Si O O Si O O O Si Si O O O Si O O O Si O O Si O O Si Si Si O Si O O O O Si O O Si Si Si O Si Si O O O O O O Hf O Hf Hf O O O O Hf Hf O Hf O O O O O O Hf Hf O O Hf Hf O O Hf O O Hf Hf O O O O Hf Hf O O Hf O O Hf O O O O O Hf O O Hf O Hf O Hf O O O O Hf O O O Hf O O O O Hf O O O O Nd Nd Nd O Nd O", "tags": "0111010000010110100011110101010100000000111101111010001110010101110110011122112221212211122212112211221222211112112111221212121112222212112211211111111111", "positions_angstrom": [[0.079, 10.281, 7.758], [9.443, 2.257, 15.244], [7.482, 5.454, 10.78], [0.793, 3.712, 9.903], [1.404, 2.57, 7.554], [6.592, 2.875, 9.21], [5.028, 10.358, 7.123], [2.867, 2.865, 5.444], [10.083, 4.404, 7.778], [9.795, 4.608, 6.167], [2.537, 8.238, 8.527], [6.926, 1.392, 9.85], [1.362, 2.436, 5.933], [9.077, 8.102, 11.525], [4.749, 0.595, 11.008], [9.0, 10.304, 5.599], [7.59, 6.814, 9.914], [5.268, 10.115, 8.702], [1.043, 3.939, 8.354], [8.203, 4.44, 5.815], [8.679, 9.093, 9.091], [5.99, 5.466, 11.438], [0.533, 1.99, 11.985], [0.731, 9.293, 10.149], [4.459, 1.349, 6.819], [10.345, 10.032, 12.418], [0.972, 0.906, 5.543], [4.292, 7.649, 11.411], [0.024, 10.211, 6.121], [1.417, 4.318, 12.427], [4.045, 9.175, 6.59], [4.368, 2.187, 11.133], [6.815, 3.069, 7.598], [0.403, 8.743, 5.6], [2.076, 5.134, 7.96], [9.358, 0.05, 8.811], [3.682, 5.298, 8.181], [0.218, 3.483, 5.406], [10.279, 6.094, 5.717], [7.656, 1.917, 5.48], [4.459, 6.077, 11.275], [0.908, 7.995, 13.007], [8.484, 5.158, 12.027], [2.794, 2.475, 11.015], [0.621, 7.326, 6.34], [3.917, 5.488, 9.814], [4.856, 2.689, 12.574], [5.965, 0.068, 10.08], [6.767, 9.327, 10.76], [2.228, 7.192, 6.129], [0.203, 8.47, 11.536], [4.264, 2.882, 6.29], [7.805, 0.562, 6.344], [8.265, 0.832, 7.89], [9.799, 0.948, 11.755], [5.094, 2.988, 9.878], [7.498, 4.034, 9.929], [6.435, 10.212, 6.34], [4.238, 3.925, 7.548], [4.185, 5.334, 14.302], [4.31, 6.599, 7.428], [0.81, 7.048, 10.587], [3.308, 7.849, 7.138], [1.374, 3.206, 11.294], [1.087, 7.942, 9.224], [9.65, 0.89, 10.132], [7.058, 3.302, 6.028], [8.003, 8.336, 10.336], [3.83, 5.492, 12.713], [5.545, 3.432, 5.411], [0.199, 7.421, 7.924], [8.449, 1.508, 12.381], [9.987, 7.206, 18.769], [1.48, 0.407, 18.203], [4.211, 3.753, 21.068], [0.329, 3.756, 22.543], [5.86, 9.259, 18.441], [3.629, 7.127, 17.088], [5.626, 5.508, 20.585], [3.097, 5.502, 20.78], [2.771, 0.251, 22.591], [9.544, 2.193, 16.839], [6.874, 2.002, 22.169], [0.549, 5.23, 18.384], [8.348, 5.503, 20.78], [6.875, 9.001, 22.169], [1.524, 3.375, 18.028], [9.894, 9.048, 16.73], [10.405, 3.341, 14.526], [8.02, 7.251, 22.592], [5.58, 3.756, 22.54], [5.624, 2.006, 20.583], [3.344, 3.685, 17.166], [1.626, 9.0, 22.17], [9.636, 0.213, 19.028], [7.872, 2.872, 15.021], [1.625, 5.502, 22.171], [4.212, 7.253, 21.07], [9.356, 7.556, 14.797], [2.438, 5.628, 17.654], [1.625, 2.002, 22.168], [0.33, 0.255, 22.542], [5.246, 2.64, 16.653], [9.462, 3.753, 21.068], [9.462, 7.254, 21.069], [0.329, 7.257, 22.545], [0.375, 2.006, 20.585], [3.249, 0.318, 13.407], [2.861, 1.767, 16.315], [8.976, 7.157, 16.771], [6.306, 5.854, 18.528], [3.098, 9.002, 20.78], [3.865, 6.81, 15.01], [6.625, 4.028, 16.154], [8.021, 0.251, 22.591], [9.724, 3.808, 19.016], [10.456, 9.347, 14.664], [4.242, 3.458, 18.959], [2.77, 7.249, 22.593], [3.097, 2.004, 20.779], [10.297, 5.701, 16.624], [8.347, 9.003, 20.78], [2.957, 10.38, 16.988], [2.771, 3.752, 22.594], [3.233, 4.251, 15.082], [9.461, 0.253, 21.067], [4.338, 0.296, 18.804], [5.825, 2.058, 18.517], [6.874, 3.82, 18.32], [4.21, 0.253, 21.068], [5.579, 0.257, 22.541], [0.376, 5.507, 20.586], [8.347, 2.004, 20.779], [5.579, 7.256, 22.544], [0.376, 9.163, 18.469], [0.376, 9.006, 20.584], [5.738, 4.775, 14.48], [2.189, 8.432, 17.758], [6.876, 5.502, 22.17], [5.626, 9.006, 20.586], [4.688, 7.252, 18.874], [7.221, 7.699, 18.176], [8.021, 3.752, 22.593], [0.084, 1.977, 18.453], [6.882, 0.389, 18.199], [4.978, 5.364, 17.096], [4.62, 9.043, 16.803], [1.801, 9.612, 15.366], [2.34, 2.164, 14.022], [10.337, 5.558, 13.529], [7.056, 3.194, 12.766], [7.548, 5.706, 16.73], [3.32, 8.716, 13.221], [9.793, 0.737, 14.748]]}, "structure_after_r2SCAN": {"cell_angstrom": [10.5, 10.5, 28.0], "elements": "O Si Si O O Si Si O O Si O O Si O O O O O Si O O O O O O O O O Si O O Si O O O Si Si O O O Si O O O Si O O Si O O Si Si Si O Si O O O O Si O O Si Si Si O Si Si O O O O O O Hf O Hf Hf O O O O Hf Hf O Hf O O O O O O Hf Hf O O Hf Hf O O Hf O O Hf Hf O O O O Hf Hf O O Hf O O Hf O O O O O Hf O O Hf O Hf O Hf O O O O Hf O O O Hf O O O O Hf O O O O Nd Nd Nd O Nd O", "tags": "0111010000010110100011110101010100000000111101111010001110010101110110011122112221212211122212112211221222211112112111221212121112222212112211211111111111", "positions_angstrom": [[0.079, 10.281, 7.758], [9.492, 2.308, 15.034], [7.542, 5.46, 10.75], [0.734, 3.705, 9.888], [1.404, 2.57, 7.554], [6.619, 2.862, 9.204], [5.028, 10.358, 7.123], [2.867, 2.865, 5.444], [10.083, 4.404, 7.778], [9.795, 4.608, 6.167], [2.537, 8.238, 8.527], [6.944, 1.382, 9.846], [1.362, 2.436, 5.933], [9.088, 8.078, 11.494], [4.765, 0.606, 10.988], [9.0, 10.304, 5.599], [7.644, 6.8, 9.856], [5.268, 10.115, 8.702], [1.043, 3.939, 8.354], [8.203, 4.44, 5.815], [8.683, 9.094, 9.073], [6.038, 5.49, 11.374], [0.578, 1.974, 11.972], [0.738, 9.288, 10.113], [4.459, 1.349, 6.819], [10.313, 10.021, 12.341], [0.972, 0.906, 5.543], [4.388, 7.706, 11.31], [0.024, 10.211, 6.121], [1.467, 4.32, 12.366], [4.045, 9.175, 6.59], [4.35, 2.184, 11.092], [6.815, 3.069, 7.598], [0.403, 8.743, 5.6], [2.076, 5.134, 7.96], [9.358, 0.05, 8.811], [3.682, 5.298, 8.181], [0.218, 3.483, 5.406], [10.279, 6.094, 5.717], [7.656, 1.917, 5.48], [4.518, 6.132, 11.181], [0.978, 8.019, 12.909], [8.509, 5.14, 12.024], [2.781, 2.464, 10.907], [0.621, 7.326, 6.34], [3.939, 5.489, 9.783], [4.773, 2.716, 12.545], [5.977, 0.06, 10.072], [6.788, 9.322, 10.748], [2.228, 7.192, 6.129], [0.208, 8.448, 11.471], [4.264, 2.882, 6.29], [7.805, 0.562, 6.344], [8.265, 0.832, 7.89], [9.806, 0.974, 11.726], [5.133, 3.001, 9.886], [7.54, 4.002, 9.95], [6.435, 10.212, 6.34], [4.238, 3.925, 7.548], [4.251, 5.387, 14.105], [4.31, 6.599, 7.428], [0.802, 7.03, 10.545], [3.308, 7.849, 7.138], [1.372, 3.204, 11.246], [1.091, 7.935, 9.204], [9.678, 0.912, 10.104], [7.058, 3.302, 6.028], [8.017, 8.326, 10.311], [3.83, 5.526, 12.55], [5.545, 3.432, 5.411], [0.199, 7.421, 7.924], [8.455, 1.546, 12.325], [10.05, 7.235, 18.487], [1.518, 0.461, 17.847], [4.3, 3.802, 20.774], [0.418, 3.805, 22.249], [5.918, 9.306, 18.142], [3.686, 7.178, 16.86], [5.715, 5.557, 20.292], [3.186, 5.552, 20.486], [2.86, 0.301, 22.297], [9.438, 2.243, 16.636], [6.963, 2.051, 21.875], [0.601, 5.282, 18.067], [8.437, 5.552, 20.487], [6.964, 9.051, 21.875], [1.541, 3.42, 17.674], [9.922, 9.096, 16.497], [10.544, 3.375, 14.444], [8.109, 7.3, 22.298], [5.669, 3.805, 22.247], [5.712, 2.055, 20.289], [3.397, 3.719, 16.91], [1.715, 9.05, 21.876], [9.712, 0.258, 18.75], [7.962, 2.985, 14.708], [1.714, 5.551, 21.877], [4.301, 7.302, 20.776], [9.352, 7.605, 14.559], [2.505, 5.668, 17.411], [1.714, 2.051, 21.875], [0.418, 0.305, 22.248], [5.327, 2.67, 16.374], [9.551, 3.802, 20.775], [9.55, 7.304, 20.775], [0.418, 7.306, 22.251], [0.464, 2.056, 20.291], [3.284, 0.312, 13.339], [2.939, 1.816, 16.049], [9.013, 7.219, 16.514], [6.384, 5.886, 18.248], [3.187, 9.051, 20.487], [3.934, 6.875, 14.785], [6.7, 4.068, 15.898], [8.11, 0.301, 22.297], [9.795, 3.87, 18.731], [10.494, 9.376, 14.466], [4.304, 3.498, 18.682], [2.859, 7.299, 22.299], [3.186, 2.054, 20.486], [10.384, 5.781, 16.289], [8.436, 9.053, 20.487], [3.015, 10.416, 16.655], [2.86, 3.801, 22.3], [3.303, 4.315, 14.885], [9.55, 0.303, 20.774], [4.417, 0.344, 18.533], [5.896, 2.082, 18.223], [6.929, 3.853, 18.058], [4.299, 0.303, 20.774], [5.668, 0.306, 22.247], [0.465, 5.556, 20.292], [8.436, 2.053, 20.485], [5.668, 7.305, 22.25], [0.458, 9.215, 18.189], [0.464, 9.055, 20.291], [5.806, 4.836, 14.244], [2.28, 8.477, 17.566], [6.965, 5.551, 21.876], [5.715, 9.055, 20.292], [4.768, 7.304, 18.61], [7.273, 7.752, 17.869], [8.11, 3.801, 22.299], [0.123, 2.026, 18.153], [6.947, 0.423, 17.886], [5.06, 5.417, 16.832], [4.68, 9.08, 16.52], [1.85, 9.527, 15.179], [2.466, 2.264, 13.82], [10.358, 5.515, 13.503], [7.01, 3.208, 12.57], [7.656, 5.71, 16.499], [3.315, 8.7, 13.092], [9.895, 0.797, 14.582]]}, "notes_on_the_results": {"known_limit": "Where our DFT code holds a lanthanide's 4f shell in the core, it uses pslibrary's PAW files with an added f projector. That projector was set by agreement with VASP, so a repeat in VASP isn't wholly independent. "}, "run_times": ["melt and quench of 2 cells with the learned potential PET-MAD, 64 runs (154 atoms): 2,499 to 5,071 s each on 4 vCPUs (AMD EPYC, Intel Xeon).", "r²SCAN relaxation in our DFT code, 127 runs (154 atoms): 107 to 627 s each on 16 vCPUs (AMD EPYC, Intel Xeon).", "HSE06 single point in our DFT code, 4 runs (154 atoms): 523 to 857 s each on 16 vCPUs (AMD EPYC, Intel Xeon)."]}